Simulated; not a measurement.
{"formula": "SrCuVSe3", "space_group": "P2_1/m", "property": "orbital make-up of the electronic states", "method": {"name": "r²SCAN, with Löwdin's projections of the states", "program": "our DFT code", "known_error": "In our tests on 61 crystals, our DFT code and VASP agreed within 0.05 eV on a centre and 1 point on a share nine times in ten, but another choice of orbitals often changes a share by 10 to 60% of itself, and typically moves a centre by 0.1 eV, or by 0.3 for an early metal's d and 0.7 for a metal's p."}, "notes": ["Our DFT code projects the states on free atoms' orbitals, made orthogonal by Löwdin's method, and our own script averages over energy, so counts and shares are approximate.", "A shell's centre is the mean energy of the middle 80% of its filled states, over all its element's atoms, and its marks are the means around their 10% and 90% points. Its count includes its share of the bonds, so a formally empty shell has one too.", "Energies are from the Fermi level, and states are counted down to −12 eV, or −17 for V 3d and Se 4p. A shell may have gaps between its marks, so its centre is a mean and needn't be a level. Weight in a distant band can pull a mark far out, and the centre too.", "Densities of states are of both spins, and are converged to about 5%, except beside narrow peaks and in dips. Those at the Fermi level are averaged over about 0.1 eV, so beside a steep edge they take in its tail.", "The rest of the states lies in shells that aren't named, such as most elements' outer s, or in no orbital, as between the atoms. Most metals' empty p shells aren't projected on, so their neighbours' counts and shares take in part of that weight.", "The empty d shell of Sr is projected on for the shares, and not for the counts.", "The d shell of Sr is wide enough to take in part of the neighbours' states, so its weight at the Fermi level can be too high.", "These states are calculated without spin–orbit coupling, which would split Se 4p.", "The remaining notes are on the crystal's structure and ground state.", "Without a U, r²SCAN can turn an insulating sulfide or selenide with moments into a metal, as r²SCAN did GaV₄S₈ in our tests, though most such metals had no gap in HSE06 either.", "r²SCAN can give a metal moments that are too large, or that the real one lacks, and can choose the wrong order."], "caution": "The crystal's structure or ground state is in some doubt; see the notes after the results.", "structure": {"cell": {"a": 7.908, "b": 3.932, "c": 8.907, "beta": 106.58}, "sites": [["Sr", "2e", 0.2098, 0.25, 0.2469], ["Cu", "2e", 0.082, 0.25, 0.5897], ["V", "2e", 0.6797, 0.25, 0.1595], ["Se", "2e", 0.1093, 0.25, 0.8645], ["Se", "2e", 0.5461, 0.25, 0.8547], ["Se", "2e", 0.7565, 0.25, 0.4623]], "relaxed_in": "r²SCAN", "starting_structure": "a calculated one from the Open Quantum Materials Database"}, "values": {"filled_shells": {"Cu 3d": {"electrons_per_atom": 9.7, "centre_eV": -2.61, "lower_mark_eV": -4.1, "upper_mark_eV": -1.2}, "V 3d": {"electrons_per_atom": 3.7, "centre_eV": -1.67, "lower_mark_eV": -4.3, "upper_mark_eV": -0.3}, "Se 4p": {"electrons_per_atom": 5.0, "centre_eV": -3.25, "lower_mark_eV": -5.1, "upper_mark_eV": -1.2}}, "states_at_the_fermi_level_per_eV_per_atom": 0.36, "mean_states_per_eV_per_atom_in_ranges_from_the_fermi_level": {"−1.5 to 0 eV": 0.67, "−0.3 to 0 eV": 0.25, "0 to 0.3 eV": 0.53, "0 to 1.5 eV": 0.12}, "shares_at_the_fermi_level_percent": {"V 3d": 68, "Se 4p": 20, "Cu 3d": 8, "Sr 4d": 2, "the rest": 3}, "states_at_the_fermi_level_per_eV_per_atom_of_its_element": {"Sr 4d": 0.037, "Cu 3d": 0.17, "V 3d": 1.45, "Se 4p": 0.14}}, "ground_state": {"method": "r²SCAN", "program": "our DFT code", "energy_above_hull_meV_per_atom": 64, "magnetic_order": "ferromagnetic", "kind_of_order_is_decided_in_this_method": false}, "notes_on_the_results": {"notes": ["Within 1.5 eV of the Fermi level the density of states, per eV and atom and averaged over about 0.1 eV, is highest (1.15) at −1.30 eV. Unaveraged, it is under 0.002, as in a gap or a very light band, from about +0.42 to +1.17 eV.", "The remaining notes are on the crystal's structure and ground state.", "The search of magnetic orders also led to another form, with space group P-1 and 22.10 Å³ per atom, which is 4 meV per atom lower.", "The magnetic order is undecided, since the lowest states are too close to rank with confidence."]}, "run_times": {"this_property": ["Our DFT code, r²SCAN single point with density of states, 2 runs (12 atoms, 180 k-points, 1,224-point k-mesh for the density of states, spin-polarised): 1.9 to 2.0 min each on 16 vCPUs (AMD EPYC).", "Of these, the runs added for the analysis of the shells (methods run: r²SCAN) used 30 vCPU-minutes.", "Of these, the runs added for the analysis of the Fermi level (methods run: r²SCAN) used 31 vCPU-minutes.", "A calculation may also rest on runs that weren't added for it."]}}